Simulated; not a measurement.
{"formula": "Nb5Te8", "space_group": "C2/m", "property": "magnetic moments under pressure", "method": {"name": "r²SCAN+rVV10, from cells of slightly less and more volume with the shape and atoms relaxed, at 0 K", "program": "dft", "known_error": "In our tests of r²SCAN on three strongly magnetic metals, the net moment's fall with pressure was within 12% of the measured one in two of them, but three times too small in YFe₂, and in 29 crystals whose d ln m/d ln V was 1 or more, another meta-GGA found no magnetic order in half, and typically differed by a factor of two in the rest."}, "notes": ["The values leave out spin–orbit coupling.", "The remaining notes are on the crystal's structure and ground state.", "r²SCAN+rVV10 can give a metal moments that are too large, or that the real one lacks, and can choose the wrong order."], "caution": "Some of these results are doubtful; see the notes after them.", "structure": {"cell": {"a": 13.298, "b": 7.754, "c": 9.219, "beta": 134.77}, "sites": [["Nb", "2a", 0, 0, 0], ["Nb", "4h", 0, 0.3096, 0.5], ["Nb", "4i", 0.2872, 0, 0.0667], ["Te", "4i", 0.013, 0, 0.3213], ["Te", "4i", 0.4239, 0, 0.6602], ["Te", "8j", 0.2067, 0.2595, 0.1728]], "relaxed_in": "r²SCAN+rVV10", "starting_structure": "a guess, made by putting other elements into another crystal's structure, and relaxing or resizing it with learned potentials"}, "values": {"log_moment_slope_with_log_volume": 1.4, "hydrostatic_bulk_modulus_GPa": 62.7}, "ground_state": {"method": "r²SCAN+rVV10", "program": "dft", "energy_above_hull_meV_per_atom": 22, "magnetic_order": "ferromagnetic", "kind_of_order_is_decided_in_this_method": false}, "notes_on_the_results": {"notes": ["With 2% less and more volume (steps of 0.02 in ln V), and the shape and atoms relaxed, in the same magnetic order, the pressure changes by +1.32 and −1.19 GPa, which is a bulk modulus of 62.7 GPa. Each 1% of volume changes a by 0.46%, b by 0.27% and c by 0.36%, and the angles too.", "The integral of the spin density's size, which is 0.18 μB per atom, changes by −2.88% when squeezed and by +2.73% when stretched, so d ln m/d ln V is 1.40. The net moment changes by −0.033 and +0.027 μB per formula unit.", "Its elastic constants didn't settle whether the structure is mechanically stable, and these results are for it with its symmetry kept.", "The remaining notes are on the crystal's structure and ground state.", "The magnetic order is undecided, since the lowest states are too close to rank with confidence."]}, "run_times": {"this_property": ["r²SCAN+rVV10 relaxation in a fixed cell, 7 runs (13 atoms, 256 k-points, spin-polarised): from 42 s (1 step) to 2.2 min (4 steps) on 16 vCPUs, summing to 9.0 min."]}}